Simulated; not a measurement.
{"formula": "SrIn2CrBr6", "space_group": "P-1", "property": "refractive index and optical absorption", "method": {"name": "r²SCAN+U+rVV10 by independent particles, moved to HSE06's gap, without excitons, local fields, phonons or spin–orbit coupling", "program": "dft", "known_error": "We have no test on magnets, and in our tests on 54 other crystals with direct gaps over 1.2 eV, it missed the refractive index measured below the gap by 3% on average."}, "notes": ["Spin–orbit coupling, which is left out, may change the gap and this spectrum.", "The onsets share the error of HSE06's gap. In our tests on 44 magnetic insulators of 3d metals, HSE06 missed the measured gap, mostly an edge of absorption, by 0.7 eV on average, and was usually too wide.", "Coordinates of k are in the reciprocal axes of the conventional cell.", "The remaining notes are on the crystal's structure and ground state.", "In our tests on five chlorides and bromides, the gap in r²SCAN with a U was up to 1.5 eV too narrow.", "r²SCAN+U+rVV10 can choose the wrong magnetic order, or give one to a crystal that really has none."], "caution": "Some of these results are doubtful; see the notes after them.", "structure": {"cell": {"a": 7.419, "b": 7.616, "c": 7.724, "alpha": 59.75, "beta": 64.49, "gamma": 89.34}, "sites": [["Sr", "1a", 0, 0, 0], ["In", "2i", 0.2853, 0.7528, 0.5257], ["Cr", "1e", 0.5, 0.5, 0], ["Br", "2i", 0.1767, 0.6321, 0.0451], ["Br", "2i", 0.2816, 0.1825, 0.4958], ["Br", "2i", 0.3638, 0.2354, 0.9447]], "relaxed_in": "r²SCAN+U+rVV10 (U = 1 eV on Cr)", "starting_structure": "a calculated one from the Alexandria database"}, "values": {"refractive_index_at_long_wavelengths": 1.94, "electronic_permittivity": 3.78, "refractive_index_at_589_nm": 2.0, "refractive_index_at_589_nm_by_polarisation": {"at 51° from c": 1.97, "at 38° from a": 2.01, "at 31° from b": 2.02}, "birefringence_at_long_wavelengths": 0.045, "birefringence_at_589_nm": 0.05, "abbe_number": 23, "onset_of_direct_absorption_at_1_per_μm_eV": 4.22, "onset_above_band_gap_eV": 1.35, "onset_of_direct_absorption_at_10_per_μm_eV": 5.01, "direct_absorption_at_589_nm_per_μm": 0, "efficiency_of_an_ideal_solar_cell_0.5_μm_thick_by_direct_absorption_percent": 1.6}, "ground_state": {"method": "r²SCAN+U+rVV10", "program": "dft", "energy_above_hull_meV_per_atom": 69, "magnetic_order": "ferromagnetic", "kind_of_order_is_decided_in_this_method": false}, "notes_on_the_results": {"notes": ["Every transition is moved up by 1.51 eV, which makes the least direct gap 2.98 eV, as in HSE06. The band gap in HSE06 is 2.87 eV, and without phonons nothing is absorbed between the two.", "The transition across r²SCAN+U+rVV10's least direct gap, at a point near k = (0.06, 0.06, −0.16), is weak: its Kane energy 2|p|²/m is 0.01 eV, as a mean over polarisations. No transition at that point up to 3.0 eV higher has a mean Kane energy of 1 eV.", "Direct absorption that is under 1 per μm, but can still matter in a thick piece, begins at the least direct gap of 2.98 eV.", "Some polarisation reaches 1 per μm at 3.01 eV, but from 3.25 to 3.66 eV none does, and only at 4.51 eV do they all. The first polarisation lies at 7° from c and the last at 25° from c, 18° apart. In between, the strongest absorption falls back to 0.00 per μm, at 3.39 eV.", "Up to 10 eV, the mean ε₂, smoothed by 0.1 eV, has a peak of 6.5 at 6.7 eV.", "Sunlight (AM1.5G) offers 2.6 mA/cm² above the band gap of 2.87 eV, of which a film 500 nm thick on a mirror, with no reflection at its front, absorbs 0.7 by direct transitions. With only the radiative loss of a perfect absorber with that gap, a film's efficiency would be 1.6%. That is as uncertain as the absorption near the edge.", "The shift exceeds the gap that it corrects, so the strength of the absorption near the edge is uncertain. Where that absorption is strong, the index is uncertain too, even at long wavelengths. In a magnet one shift for all transitions is crude, and those within an ion's own shell, which colour many such crystals, are missing.", "A weaker band lies below the main absorption, and the onset at 1 per μm may be either's.", "The remaining notes are on the crystal's structure and ground state.", "The magnetic order is undecided, since the lowest states are too close to rank with confidence. The spins lie 7.4 Å or more apart and hardly couple, so they would be paramagnetic at all but the lowest temperatures.", "The gap depends on the order: in r²SCAN+U+rVV10 and on the same k-points, another state, with opposed spins and no net moment, has a gap that is 0.16 eV wider."]}, "run_times": {"this_property": ["HSE06 single point with band energies (10 atoms, 3×3×3 k-mesh, bands at 11 k-points, spin-polarised): 43 s on 16 vCPUs (Intel Xeon).", "r²SCAN+U+rVV10 single point with independent-particle optics (10 atoms, 144 k-points, 72-point k-mesh for the optics, 115 bands, k·p interpolation between the k-points, spin-polarised): 73 s on 16 vCPUs (Intel Xeon).", "r²SCAN+U+rVV10 single point with independent-particle optics (10 atoms, 144 k-points, 1 k-point for the optics, 27 empty bands, spin-polarised): 67 s on 16 vCPUs (Intel Xeon).", "Together these used 49 vCPU-minutes."]}}